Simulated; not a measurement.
{"subject": "Diffusion of one Sb adatom on W(211)", "series": ["Adatoms on W(211), in which the adatom changes", "Sb adatoms on metals' bcc (211) faces, in which the substrate's metal changes"], "substrate": "The cell has W₈₄ and one adatom, in 10.93 × 13.38 Å at 90°, and is 23.1 Å high. It was cut from the bcc crystal (a = 3.154 Å in PBEsol), with close-packed rows along x, and its lowest 36 atoms are held. The clean slab was relaxed in each semilocal method, also from one random shake, which found nothing lower by over 0.02 eV. No other reconstruction was tried, whatever the real face does.", "method": {"PBEsol": "Plane-wave PAW in the DFT code, with a cutoff of 420 eV (the middle of a smooth one), 3 × 3 k-points centred on Γ, Gaussian smearing of 0.15 eV extrapolated to zero, and a dipole correction. Sites and saddles were run without spin, unless a test of each found a lower magnetic state. Each site and saddle is converged to 0.03 eV/Å on DFT's own forces, and each saddle's DFT curvature along its path is negative or nearly zero, unless a doubt says otherwise. Forces had an SCF tolerance of 1e-6 eV an atom, which is looser than the default. Each energy had the default, and the program's search for lower electronic states. In a magnetic slab that search keeps the order of the slab's moments.", "r²SCAN+rVV10": "Converged in the same way at its own lattice constant (+0.2%), with a cutoff of 450 eV. Its points began at PBEsol's, and it had no search of its own for other sites or paths.", "RPBE": "Converged in the same way at its own lattice constant (+1.4%), with a cutoff of 420 eV. Its points began at PBEsol's, and it had no search of its own for other sites or paths.", "search": "The learned potential PET-MAD-S v1.6.0, corrected to this case's 16 PBEsol points, proposed the structures. From 9 unlike places it found 1 site and traced 2 paths between sites, and 2 exchanges with one surface atom, of which DFT followed the lowest if it came within about 0.6 eV of the hops. Every energy here is DFT's, but which sites a saddle joins, and the stability of each point in other directions, rest on that corrected potential. An exchange that DFT didn't follow can still end far below the adatom's lowest site.", "left_out": "The energies have no zero-point or thermal part, and no spin–orbit coupling. The cell is neutral, and the surface has no defects but those named."}, "known_errors": ["Against 87 measured barriers on flat faces, mostly of metals, r²SCAN+rVV10's median error is 26% (0.08 eV), more often too high than too low, which misses our mark of 20%. Between cases that share an adatom or a substrate and differ by over 0.1 eV, it has the right order in 169 of 186 pairs, with a mean error of 47% of the mean difference. The measurements have errors too, and those of different laboratories sometimes differ severalfold. On the 67 that all three have, the median errors are 25% in r²SCAN+rVV10, 26% in PBEsol and 19% in RPBE.", "Against 26 measured adsorption energies of metal atoms, nearly all on metals, r²SCAN+rVV10's median error is 26% (0.53 eV; always guessing the measured median gives 15%), and it binds too strongly in 21. That misses our mark of 10%.", "A harder search from other starts, begun on another potential, was made for 24 random cases of this sort. It changed none of 31 barriers by over 0.03 eV, and 2 more had a value in only one of the searches. Rearranged structures are only met by chance, and it met one over 0.1 eV below the usual search's lowest in 1 of those cases. In one its lowest site was 1.6 eV (20%) higher.", "In 15 random cases on flat metals, two more layers with a finer k-mesh and more vacuum changed barriers by a mean of 0.01 eV (2% of their mean size) and at most 0.03 eV, and adsorption energies by a mean of 0.04 eV (1% or less of their mean size) and at most 0.14 eV. In 1 case the larger cell gave no barrier. In one more the two cells' lowest sites were unlike structures, 2.8 eV apart.", "In 11 random cases on flat metals, a wider cell changed barriers by a mean of 0.01 eV (3% of their mean size) and at most 0.07 eV, and adsorption energies by a mean of 0.04 eV (1% of their mean size) and at most 0.11 eV. In one more the two cells' lowest sites were unlike structures, 1.1 eV apart."], "meanings": "An adsorption energy is from the clean slab and the free atom, and is negative where the atom binds. A barrier for hopping is the highest saddle on the lowest route that was found from the adatom's lowest site to a copy of it, less that site's energy. A structure counts as rearranged, and not as a site, if an atom of the slab has left its place, or if the adatom lies over 2 Å below where it would touch the slab from above (by covalent radii).", "doubts": ["Some of these results are doubtful; see the notes after them."], "energies_eV": {"barrier for hopping, in the easiest direction": {"PBEsol": 0.408, "r²SCAN+rVV10": 0.447, "RPBE": 0.36}, "barrier for hopping, in any other direction": {"PBEsol": 1.443, "r²SCAN+rVV10": 1.416, "RPBE": 1.18}, "adsorption energy": {"PBEsol": -5.518, "r²SCAN+rVV10": -5.368, "RPBE": -4.506}}, "agreement_between_methods": ["The barrier for hopping spans 0.087 eV among these 3 methods, or 21% of their mean size.", "The adsorption energy spans 1.012 eV among these 3 methods, or 20% of their mean size.", "They agree on the sign of each energy that more than one of them gives."], "rates_per_second": {"about": "At 25, 100, 250 and 400 °C, for crossing one copy of that saddle from the site that its barrier counts from, by transition-state theory with no tunnelling or recrossing. Every method takes PBEsol's prefactors, which treat the adatom alone, on a held slab, as a quantum harmonic oscillator. The prefactors haven't been checked against measurements, and an error of 0.1 eV in a barrier changes a rate 49-fold at 25 °C and 5.6-fold at 400 °C.", "hopping, in the easiest direction": {"prefactor": "1.6e12, 1.6e12, 1.6e12, 1.6e12 (from vibrations of 1.6, 3.2 and 4.3 THz at the site, and 3.2 and 4.3 THz across the saddle)", "PBEsol": "2.0e5, 4.8e6, 1.8e8, 1.4e9", "r²SCAN+rVV10": "4.4e4, 1.4e6, 7.7e7, 7.1e8", "RPBE": "1.3e6, 2.2e7, 5.3e8, 3.2e9", "fastest_over_slowest": "30, 15, 6.9, 4.5"}, "hopping, in any other direction": {"prefactor": "1.7e12, 1.7e12, 1.7e12, 1.7e12 (from vibrations of 1.6, 3.2 and 4.3 THz at the site, and 2.6 and 5.1 THz across the saddle)", "PBEsol": "6.7e-13, 5.4e-8, 2.1e-2, 2.6e1", "r²SCAN+rVV10": "1.9e-12, 1.2e-7, 3.8e-2, 4.1e1", "RPBE": "1.9e-8, 1.9e-4, 7.1e0, 2.4e3", "fastest_over_slowest": "2.8e4, 3.6e3, 3.4e2, 93"}}, "routes_in_PBEsol": {"barrier for hopping, in the easiest direction": "The route runs along the close-packed rows. On the corrected potential the route has 1 move, of 2.7 Å, and advances by (-2.7, 0.0) Å.", "barrier for hopping, in any other direction": "The route runs across the close-packed rows. On the corrected potential the route has 1 move, of 4.5 Å, and advances by (0.0, -4.5) Å."}, "sites_and_saddles_in_PBEsol": {"lowest site": {"nearest_neighbours_A": "1 W at 2.79, 2 W at 2.84, 1 W at 3.13, 2 W at 3.19", "height_over_the_clean_slab's_outermost_atom_A": 1.45, "most_displaced_atom_of_the_slab": "W, by 0.11 Å", "adatom's_Bader_charge_e": -0.35, "adatom's_Hirshfeld_moment_muB": 0.0, "change_in_the_work_function_eV": 0.06, "atoms_around_the_adatom_A": "Sb 0.00 0.00 0.00; W 0.89 0.00 -2.65; W -0.93 -2.26 -1.45; W -0.93 2.26 -1.45; W -1.88 0.00 -2.50; W 1.84 -2.18 -1.43; W 1.84 2.19 -1.43"}, "saddle of the hop in the easiest direction": {"energy_over_the_lowest_site_eV": 0.408, "nearest_neighbours_A": "2 W at 2.79, 1 W at 2.80", "height_over_the_clean_slab's_outermost_atom_A": 1.59, "most_displaced_atom_of_the_slab": "W, by 0.08 Å", "adatom's_Bader_charge_e": -0.28, "adatom's_Hirshfeld_moment_muB": 0.0, "change_in_the_work_function_eV": 0.08, "adatom's_rough_share_of_the_motion_along_the_path": 0.95, "atoms_around_the_adatom_A": "Sb 0.00 0.00 0.00; W 0.54 -2.23 -1.57; W 0.54 2.23 -1.57; W -0.45 0.00 -2.77; W -2.20 -2.21 -1.58; W -2.20 2.21 -1.58; W 2.29 0.00 -2.71; W -3.19 0.00 -2.69"}, "saddle of the hop in another direction": {"energy_over_the_lowest_site_eV": 1.443, "nearest_neighbours_A": "1 W at 2.66, 1 W at 2.69", "height_over_the_clean_slab's_outermost_atom_A": 2.34, "most_displaced_atom_of_the_slab": "W, by 0.06 Å", "adatom's_Bader_charge_e": -0.28, "adatom's_Hirshfeld_moment_muB": 0.0, "change_in_the_work_function_eV": 0.15, "adatom's_rough_share_of_the_motion_along_the_path": 0.99, "atoms_around_the_adatom_A": "Sb 0.00 0.00 0.00; W 1.37 0.00 -2.28; W -1.42 0.00 -2.29; W 0.36 -2.22 -3.44; W 0.36 2.22 -3.44; W 4.06 0.00 -2.34; W -4.11 0.00 -2.33; W -2.38 -2.23 -3.43; W -2.38 2.24 -3.43"}}, "clean_surface": {"work_function_eV": {"PBEsol": 4.35, "r²SCAN+rVV10": 4.4, "RPBE": 4.12}, "top_layer's_d_band_centre_from_the_Fermi_level_eV": {"PBEsol": {"W": -0.02}}, "largest_Hirshfeld_moment_of_an_atom_muB": {"PBEsol": 0.0, "r²SCAN+rVV10": 0.44, "RPBE": 0.0}}, "free_atom": {"moment_muB": {"PBEsol": 3.0, "r²SCAN+rVV10": 3.0, "RPBE": 3.0}}, "notes_on_the_results": {"doubts": ["For the lowest site, saddle of the hop in another direction and clean slab, the program warned in r²SCAN+rVV10 that it couldn't confirm the electronic state as the lowest.", "The clean slab is magnetic in r²SCAN+rVV10 (up to 0.44 μB on an atom), but not in PBEsol and RPBE. That magnetism may be an error of the functional, which its values then carry."]}, "run_times": ["r²SCAN+rVV10 relaxation of a bulk metal in the DFT code (1 atoms): 9 s on 8 vCPUs (AMD EPYC).", "r²SCAN+rVV10 relaxation of a clean slab (84 atoms): 4,214 s on 16 vCPUs (AMD EPYC).", "PBEsol relaxation of a bulk metal in the DFT code (1 atoms): 8 s on 8 vCPUs (AMD EPYC).", "PBEsol relaxation of a clean slab, 2 runs (84 atoms): 179 to 301 s each on 16 vCPUs (AMD EPYC).", "search for sites and paths on the learned potential PET-MAD-S v1.6.0 (85 atoms): 132 s on 8 vCPUs (Intel Xeon).", "PBEsol single points that steer the search in the DFT code, 2 runs (85 atoms): 16 to 29 s each on one H100.", "search for sites and paths on the learned potential PET-MAD-S v1.6.0, corrected to the DFT points so far, 2 runs (85 atoms): 290 to 293 s each on 8 vCPUs (AMD EPYC, Intel Xeon).", "PBEsol points that settle a minimum, and its search for lower states, in the DFT code (85 atoms): 36 s on one H100.", "PBEsol points that settle a saddle, and its search for lower states, in the DFT code, 2 runs (85 atoms): 42 to 62 s each on one H100.", "PBEsol single point of a clean slab, with the search for lower states, in the DFT code (84 atoms): 324 s on 16 vCPUs (AMD EPYC).", "PBEsol states of a free atom in the DFT code (1 atoms): 12 s on 8 vCPUs (AMD EPYC).", "PBEsol single points for the adatom's vibrations in the DFT code, 3 runs (85 atoms): 23 to 25 s each on one H100.", "r²SCAN+rVV10 single point of a clean slab, with the search for lower states, in the DFT code (84 atoms): 3,521 s on 16 vCPUs (AMD EPYC).", "r²SCAN+rVV10 states of a free atom in the DFT code (1 atoms): 40 s on 8 vCPUs (AMD EPYC).", "r²SCAN+rVV10 points that settle a minimum, and its search for lower states, in the DFT code (85 atoms): 145 s on one H100.", "r²SCAN+rVV10 points that settle a saddle, and its search for lower states, in the DFT code, 2 runs (85 atoms): 136 to 137 s each on one H100.", "RPBE relaxation of a bulk metal in the DFT code (1 atoms): 7 s on 8 vCPUs (AMD EPYC).", "RPBE relaxation of a clean slab, 2 runs (84 atoms): 270 to 388 s each on 16 vCPUs (AMD EPYC).", "RPBE single point of a clean slab, with the search for lower states, in the DFT code (84 atoms): 469 s on 16 vCPUs (AMD EPYC).", "RPBE states of a free atom in the DFT code (1 atoms): 14 s on 8 vCPUs (AMD EPYC).", "RPBE points that settle a minimum, and its search for lower states, in the DFT code (85 atoms): 38 s on one H100.", "RPBE points that settle a saddle, and its search for lower states, in the DFT code, 2 runs (85 atoms): 37 to 57 s each on one H100."]}